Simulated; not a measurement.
{"formula": "SrNi3Sn2", "space_group": "C2/m", "property": "electric field gradients and quadrupole couplings", "method": {"name": "r²SCAN", "program": "our DFT code", "known_error": "In our tests on 74 crystals, 83 quadrupole couplings of various elements lay typically 10% from the measured ones, and within 25% four times in five, though small ones can be far off."}, "notes": ["The gradients are for atoms at rest. Vzz is the tensor's principal value of largest size. A coupling is the size of eQVzz/h, for the isotope's tabulated quadrupole moment Q (Stone, IAEA, INDC(NDS)-0833, 2021). A site's number counts its element's sites in the structure's order.", "Spin–orbit coupling is left out, which can move the gradients at and beside Sn. In our tests it moved some heavy elements' by next to nothing, and Bi's in Bi₂Se₃ by over half."], "caution": "Some of these results are doubtful; see the notes after them.", "values": {"sites": {"Sr": {"Vzz_1e21_V_per_m2": -5.9, "asymmetry": 0.31, "isotope": "87Sr", "quadrupole_coupling_size_MHz": 43.5, "highest_NQR_line_MHz": 7.19}, "Ni1": {"Vzz_1e21_V_per_m2": 1.49, "asymmetry": 0.13, "Vzz_axis": "at 84° to its shortest bond (to Ni)", "isotope": "61Ni", "quadrupole_coupling_size_MHz": 5.82, "highest_NQR_line_MHz": 2.92}, "Ni2": {"Vzz_1e21_V_per_m2": 2.15, "asymmetry": 0.15, "Vzz_axis": "at 84° to its shortest bond (to Sn)", "isotope": "61Ni", "quadrupole_coupling_size_MHz": 8.4, "highest_NQR_line_MHz": 4.22}, "Ni3": {"Vzz_1e21_V_per_m2": 1.19, "asymmetry": 0.94, "Vzz_axis": "towards a neighbouring Sn", "isotope": "61Ni", "quadrupole_coupling_size_MHz": 4.68, "highest_NQR_line_MHz": 2.66}, "Sn1": {"Vzz_1e21_V_per_m2": 19.9, "asymmetry": 0.11}, "Sn2": {"Vzz_1e21_V_per_m2": 15.1, "asymmetry": 0.07}}}, "structure": {"cell": {"a": 16.281, "b": 4.323, "c": 7.566, "beta": 116.55}, "sites": [["Sr", "4i", 0.1535, 0, 0.0937], ["Ni", "4i", 0.0076, 0, 0.6594], ["Ni", "4i", 0.3011, 0, 0.5395], ["Ni", "4i", 0.4146, 0, 0.3811], ["Sn", "4i", 0.1649, 0, 0.615], ["Sn", "4i", 0.474, 0, 0.7784]], "relaxed_in": "r²SCAN", "starting_structure": "a calculated one from the Alexandria database"}, "ground_state": {"method": "r²SCAN", "program": "our DFT code", "energy_above_hull_meV_per_atom": 71, "magnetic_order": "none"}, "notes_on_the_results": {"notes": ["By Löwdin's projections, Ni1's d orbitals hold 8.95 electrons, and dxy + dx²−y² − (dxz + dyz)/2 − dz² is −0.05, with z along the axis of Vzz; Ni2's d orbitals hold 8.96 electrons, and dxy + dx²−y² − (dxz + dyz)/2 − dz² is −0.04, with z along the axis of Vzz; Ni3's d orbitals hold 8.94 electrons, and dxy + dx²−y² − (dxz + dyz)/2 − dz² is −0.04, with z along the axis of Vzz. These counts move charge from anions to cations, so they compare only between sites with like neighbours, and to about 0.03 electron. A positive imbalance makes Vzz more positive, but uneven p orbitals, which aren't counted, often outweigh it.", "The gradient at Ni1, Ni2 and Ni3 is less sure than the known error says. In our repeats of gradients over 0.3 × 10²¹ V/m² that passed our other checks, our DFT code's and VASP's sizes differed by over a quarter at 17 of 48 sites of Ni and 12 of 44 of Ir, against 4% of all others.", "At Sr, Sn1 and Sn2, a coarser mesh of k-points may change the gradient by up to a quarter, or by 0.04 × 10²¹ V/m² where it is small.", "Where the asymmetry is near 1, Vzz's sign and axis say little.", "The remaining notes are on the crystal's structure and ground state.", "Another structure of this formula, one built by analogy with a form of SrNi₃Ge₂, in space group P6_3/mmc, lies 24 meV per atom below the crystal."]}, "run_times": {"this_property": ["Our DFT code, r²SCAN single point with electric field gradients, 2 runs (12 atoms): 9 s (384 k-points) and 27 s (972 k-points) on 16 vCPUs (AMD EPYC).", "Our DFT code, r²SCAN single point (12 atoms, 384 k-points): 28 s on 16 vCPUs (Intel Xeon).", "Together these used 17 vCPU-minutes."]}}